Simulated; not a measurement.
{"formula": "CsSnSe3", "space_group": "P-1", "property": "point defect", "of": {"defect": "interstitial H"}, "method": {"name": "HSE06 supercell at one k-point, with the atoms held where r²SCAN+rVV10 left them after a search in PBEsol, and corrected for its size", "program": "VASP 6.6.1, with our DFT code for the band gap and the permittivities, and pydefect 0.10.1 for the correction", "known_error": "Hydrogen's levels were 0.09 eV from measured ones on average in eight semiconductors."}, "notes": ["Charges from +1 to −1 were calculated, in a supercell of 50 atoms whose images lie 12.0 Å apart. There, at one mean-value k-point, away from Γ, VASP relaxed twelve defect structures with PBEsol, and then, with r²SCAN+rVV10, the best at each charge that the defect held. A relaxation stops, often at its first step in the second functional, once it is predicted to gain under 4 meV more in the first or 8 meV in the second, and that gain is counted. One that runs out of steps may have up to 50 meV left. The size correction (after Kumagai and Oba) uses a static permittivity of 6.0 to 12.9 by axis.", "VASP then ran HSE06 on three of the defect's structures and on the perfect cell, with the atoms held. Those are the states that were stable in r²SCAN or might become so, and the hybrid hasn't tested any other charge. The valence-band top is the perfect cell's highest level, moved by r²SCAN's step from its k-point to the true top, and the gap of 1.9 eV is HSE06's by our DFT code. These values leave out spin–orbit coupling, which hardly changes the ground state's gap.", "Only its likeliest places were calculated, so a lower one may have been missed. Only the nearest neighbours are listed, so longer bonds may be left out.", "The remaining notes are on the crystal's structure and ground state.", "The gap in r²SCAN+rVV10 is typically 20 to 30% too narrow, by our tests."], "caution": "Some of these results are doubtful; see the notes after them.", "values": {"host_band_gap_eV": 1.89}, "structure": {"cell": {"a": 7.13, "b": 7.112, "c": 8.08, "alpha": 93.55, "beta": 115.83, "gamma": 109.27}, "sites": [["Cs", "2i", 0.231, 0.1892, 0.3693], ["Sn", "2i", 0.2236, 0.5143, 0.9271], ["Se", "2i", 0.1851, 0.6228, 0.6148], ["Se", "2i", 0.228, 0.6986, 0.2115], ["Se", "2i", 0.3358, 0.2091, 0.9476]], "relaxed_in": "r²SCAN+rVV10", "starting_structure": "a calculated one from the Materials Project"}, "ground_state": {"method": "r²SCAN+rVV10", "program": "our DFT code", "energy_above_hull_meV_per_atom": 0, "magnetic_order": "none"}, "notes_on_the_results": {"notes": ["A carrier is widely spread in the hybrid. In so small a cell its exchange with itself and the size correction then make its level too deep, so that isn't settled.", "As the Fermi level rises through the gap, the defect's charge seems to go from +1 to 0, then −1. (+1/0) isn't settled, and came out 1.69 eV above the valence-band top and 0.21 eV below the conduction-band bottom. (0/−1) isn't settled, and came out 1.71 eV above the valence-band top and 0.18 eV below the conduction-band bottom.", "Counting from the valence-band top, the study from r²SCAN+rVV10's energies, in the same gap, has (+1/0) shallow, about 0.085 eV from the conduction-band bottom by a hydrogen-like model.", "At a charge of +1, it has 1 Se at 1.53 Å. At a charge of 0, with one unpaired electron and 34% of the atoms' spin on three Sn and one Se, it has 1 Se at 1.49 Å. At a charge of −1, it has 1 Se at 1.47 Å.", "At a charge of 0 and −1 a carrier has a wide orbital, which in so small a cell gains up to 0.08 eV too much by exchange with itself, so it may be bound that much less."]}, "run_times": {"this_property": ["Our DFT code, r²SCAN single point, 2 runs (10 atoms): 12 s (36 k-points) and 38 s (144 k-points) on 4 vCPUs (Intel Xeon 6975P-C).", "Our DFT code, r²SCAN single point with band energies, 4 runs (10 atoms): from 12 s (36 k-points, bands at 15 k-points) to 54 s (36 k-points, bands at 146 k-points) on 4 vCPUs (Intel Xeon), summing to 2.1 min.", "Our DFT code, HSE06 single point with band energies (10 atoms, 48 k-points, bands at 1 k-point): 1.9 min on 32 vCPUs (AMD EPYC).", "Our DFT code, r²SCAN DFPT Γ-point phonons, permittivity and Born charges with their ground state (10 atoms, 48 k-points, further k-points of its own for the field's response): 4.0 min on 4 vCPUs (AMD EPYC 9R45).", "pydefect, finite-size charge corrections, 14 runs: 2 to 3 s each on 4 vCPUs (AMD EPYC), summing to 32 s.", "Its runs, timed or not, include those on the perfect crystal, and the semilocal search for the defect's structures."]}}